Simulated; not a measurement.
{"formula": "YZnPO", "space_group": "R-3m", "property": "doping limits", "method": {"name": "r²SCAN supercells of the charged native defects, at one k-point, corrected for their size, and set against HSE06's band edges", "program": "VASP 6.6.1, with our DFT code for the band edges and the permittivity, and pydefect 0.10.1 for the correction", "known_error": "Where two crystals' limits differed by 0.75 eV or more, the one with the lower value had reached the higher measured carrier density in 26 of 26 p-type pairs, mostly against three oxides, and 36 of 47 n-type ones, and in wide gaps the limits can be too hopeful by 0.7 eV or more."}, "notes": ["The limits are from vacancies of Y, Zn, P and O; interstitial Y, Zn, P and O; the antisites O on P, O on Y, O on Zn, P on Y, P on Zn, Y on O, Y on P, Y on Zn, Zn on O, Zn on P, P on O and Zn on Y. Net charges are in brackets, with any spin. With its electrons paired, each is taken at its usual charges, or, if it has none, at growing charges of both signs, up to one that is too great for it, and beyond 4 only as far as its ions' full charges lead. Unpaired electrons are tried where one of those states has a level for them. A listed state needn't be the defect's stable one anywhere in the gap, and at a high charge may include carriers that the host traps beside it. The supercell has 56 atoms, and its images lie 10.3 Å apart. There, at one mean-value k-point, away from Γ, VASP relaxed 159 defect structures with PBEsol, and then, with r²SCAN, each defect's best at each charge that it held. A relaxation stops, often at its first step in the second functional, once it is predicted to gain under 4 meV more in the first or 8 meV in the second, and that gain is counted. One that runs out of steps may have up to 50 meV left. The size correction (after Kumagai and Oba) uses a static permittivity of 16 to 21 by axis.", "A limit is the Fermi level at which the first of these native defects costs nothing, and says nothing of whether a dopant dissolves or is shallow.", "The remaining notes are on the crystal's structure and ground state.", "The gap in r²SCAN is typically 20 to 30% too narrow, by our tests."], "caution": "The crystal's structure or ground state is in some doubt; see the notes after the results.", "values": {"host_band_gap_eV": 2.04, "p_type_limit_above_valence_band_eV": -0.68, "n_type_limit_below_conduction_band_eV": 0.67, "growth_for_these_limits": "the best for each doping"}, "structure": {"cell": {"a": 3.875, "c": 30.299}, "sites": [["Y", "6c", 0, 0, 0.1203], ["Zn", "6c", 0, 0, 0.3037], ["P", "6c", 0, 0, 0.3877], ["O", "6c", 0, 0, 0.1945]], "relaxed_in": "r²SCAN", "starting_structure": "a calculated one from the Materials Project"}, "ground_state": {"method": "r²SCAN", "program": "our DFT code", "energy_above_hull_meV_per_atom": 0, "magnetic_order": "none"}, "notes_on_the_results": {"notes": ["Aligned by the mean electrostatic potential, HSE06's valence-band top lies 0.29 eV below r²SCAN's, and its conduction-band bottom 0.18 eV above r²SCAN's, whose gap is 1.57 eV with the supercell's settings. The chemical potentials are bounded by the crystal's competing phases, calculated in our DFT code with r²SCAN at 0 K, and by O₂ at 1000 K and 1 bar, with free energies from CODATA and the NIST-JANAF tables. Any lower form of its own formula is ignored.", "p-type limit: −0.68 eV, counted from the valence-band top into the gap, and so inside the band. Only with the Fermi level there would the O vacancy (2+) and P on Zn (3+) cost nothing. This is in the growth that favours p-type doping most, with chemical potentials, counted from the elements at 0 K, of −3.79 eV for Y, −0.10 eV for Zn, −0.54 eV for P and −3.92 eV for O, in equilibrium with solid Y₂O₃ from the Materials Project and solid Zn₃P₂ from the Materials Project.", "In that growth, with the Fermi level at the valence-band top, the formation energies, in the order in which the donors would pin it, are 1.35 eV for the O vacancy (2+), 2.03 eV for P on Zn (3+), 2.14 eV for Zn on P (3+), 1.47 eV for interstitial Zn (2+), 2.20 eV for Zn on P (2+, spin 1/2), 1.12 eV for the P vacancy (+), 2.30 eV for P on Zn (2+, spin 1/2), 7.21 eV for Y on P (6+), 3.78 eV for interstitial Y (3+), 3.84 eV for interstitial P (3+), 2.75 eV for Zn on O (2+), 5.59 eV for Y on P (4+), 1.51 eV for O on P (+), 1.68 eV for the O vacancy (+, spin 1/2), 8.72 eV for Y on O (5+), 5.76 eV for Y on P (3+, spin 1/2), 3.91 eV for interstitial P (2+, spin 1/2), 8.86 eV for Y on O (4+, spin 1/2), 4.48 eV for interstitial Y (2+, spin 1/2), 2.47 eV for Zn on P (+), 2.53 eV for P on Zn (+), 2.62 eV for interstitial Zn (+, spin 1/2), 2.70 eV for Y on Zn (+), 9.17 eV for Y on O (3+, spin 1), 6.14 eV for Y on P (2+, spin 1), 4.01 eV for Zn on O (+, spin 1/2), 4.19 eV for interstitial P (+), 10.52 eV for Y on O (2+, spin 3/2), 6.88 eV for Y on P (+, spin 1/2) and 11.21 eV for Y on O (+, spin 1). Where a defect costs more at a greater charge, by these energies it never takes that charge with the Fermi level in the gap. Around the O vacancy (2+), its 4 nearest Y (at first 2.25 to 2.31 Å away) move about 0.25 Å outwards.", "n-type limit: 0.67 eV, counted from the conduction-band bottom into the gap. With the Fermi level there, the Zn vacancy (2−) and interstitial O (2−) cost nothing. This is in the growth that favours n-type doping most, with chemical potentials, counted from the elements at 0 K, of −3.32 eV for Y, 0.00 eV for Zn, −0.80 eV for P and −4.24 eV for O, in equilibrium with elemental Zn and solid Y₂O₃ from the Materials Project.", "In that growth, with the Fermi level at the conduction-band bottom, the formation energies, in the order in which the acceptors would pin it, are −1.35 eV for the Zn vacancy (2−), −1.35 eV for interstitial O (2−), −1.30 eV for the Y vacancy (3−), −1.44 eV for O on Y (5−), 0.01 eV for the P vacancy (3−), 0.63 eV for P on Y (6−), 0.52 eV for Zn on P (3−), 0.91 eV for P on Y (4−), 0.59 eV for O on Zn (2−), 0.65 eV for the P vacancy (2−, spin 1/2), 0.67 eV for Zn on Y (2−, spin 1/2), 1.09 eV for O on Y (3−), 0.89 eV for Zn on P (2−, spin 1/2), 2.73 eV for interstitial P (3−), 0.99 eV for Zn on Y (−), 2.08 eV for P on Y (2−), 4.58 eV for Zn on O (4−), 4.14 eV for Zn on O (3−, spin 1/2), 1.50 eV for the P vacancy (−), 1.58 eV for Zn on P (−), 8.14 eV for Y on P (5−, spin 1/2), 1.64 eV for P on O (−), 3.70 eV for interstitial P (2−, spin 1/2), 7.78 eV for Y on P (4−), 5.97 eV for Y on P (3−, spin 1/2), 4.27 eV for Zn on O (2−), 5.14 eV for O on Y (2−, spin 1/2), 11.04 eV for Y on O (4−, spin 3/2), 5.86 eV for Y on P (2−), 3.14 eV for P on Y (−, spin 1/2), 3.40 eV for interstitial P (−), 10.65 eV for Y on O (3−, spin 1), 4.52 eV for Zn on O (−, spin 1/2), 10.48 eV for Y on O (2−, spin 1/2), 6.23 eV for O on Y (−), 6.40 eV for Y on P (−, spin 1/2) and 10.64 eV for Y on O (−). Where a defect costs more at a greater charge, by these energies it never takes that charge with the Fermi level in the gap. Around the Zn vacancy (2−), its 4 nearest P (at first 2.36 to 2.54 Å away) move by under 0.05 Å on average, and its 3 nearest Zn (at first 2.87 Å away) move about 0.2 Å inwards.", "The P vacancy (3+), the P vacancy (2+), O on Y (+), O on Zn (2+), O on Zn (+), P on Y (2+), P on Y (+), Y on P (5+), Zn on O (4+), Zn on O (3+), Zn on P (5+) and Zn on P (4+) are left out, since each doesn't hold that charge here, and takes electrons from the valence band or from distant atoms. The P vacancy (4−), O on Zn (4−) and O on Zn (3−) are left out, since each doesn't hold that charge here, and gives electrons to the conduction band or to distant atoms. Whether a defect holds a charge was tested only in PBEsol or r²SCAN, so a state that is left out might be held with the Fermi level between r²SCAN's band edge and HSE06's. The p-type limit lies beyond r²SCAN's own band edge, so such a state could pin the Fermi level sooner.", "The remaining notes are on the crystal's structure and ground state.", "Learned potentials relaxed some other structures of this formula and put them higher, and DFT didn't calculate them, so one may still be lower."]}, "run_times": {"this_property": ["Our DFT code, r²SCAN single point (8 atoms, 100 k-points): 6 s on 4 vCPUs (AMD EPYC).", "Our DFT code, HSE06 single point with band energies (8 atoms, 100 k-points, bands at 2 k-points): 32 s on 16 vCPUs (AMD EPYC).", "Our DFT code, r²SCAN single point with band energies (8 atoms, 169 k-points, bands at 4 k-points): 7 s on 4 vCPUs (AMD EPYC).", "Our DFT code, r²SCAN DFPT Γ-point phonons, permittivity and Born charges with their ground state (8 atoms, 121 k-points, further k-points of its own for the field's response): 25 s on 16 vCPUs (AMD EPYC).", "pydefect, finite-size charge corrections, 239 runs: 2 to 3 s each on 4 vCPUs (AMD EPYC), summing to 10 min.", "Its runs, timed or not, include those on the perfect crystal, and any on an element, but not those behind its hull of competing phases."]}}